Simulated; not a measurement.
{"formula": "Cd3PCl3", "space_group": "Pnma", "property": "band gap", "method": {"name": "HSE06, without phonons or spin–orbit coupling, but for the values that name the coupling", "program": "dft", "known_error": "In our tests on 150 semiconductors to which it gave 1 to 4 eV, HSE06 missed the measured gap by 0.3 eV on average, and was up to about 1 eV too narrow in ionic ones."}, "notes": ["HSE06's band edges were sought on its k-mesh, at points where the ground state's bands lie at or near their edges, and where its own levels pointed to a narrower gap. So a place that symmetry doesn't fix is usually taken from those bands, and is only rough.", "Coordinates of k are in the reciprocal axes of the conventional cell."], "values": {"band_gap_eV": 2.84, "gap_type": "indirect, but nearly direct", "valence_top_at": "near k = (0, 0.23, 0)", "conduction_bottom_at": "Γ", "least_direct_gap_eV": 2.87, "least_direct_gap_at": "Γ", "band_gap_with_spin_orbit_eV": 2.84}, "measured": ["Measured on Cd3PCl3 (phase not stated): optical gap 2.7 eV (UV-visible absorption)."], "structure": {"cell": {"a": 13.053, "b": 7.916, "c": 6.973}, "sites": [["Cd", "4a", 0, 0, 0], ["Cd", "4c", 0.0863, 0.25, 0.4913], ["Cd", "4c", 0.2533, 0.25, -0.002], ["P", "4c", 0.0801, 0.25, 0.1422], ["Cl", "4c", 0.4173, 0.25, 0.8046], ["Cl", "8d", 0.1704, 0.0195, 0.6975]], "relaxed_in": "r²SCAN+rVV10", "starting_structure": "a calculated one from the Materials Cloud three-dimensional crystals database, as copied in the data set Massive Atomic Diversity"}, "ground_state": {"method": "r²SCAN+rVV10", "program": "dft", "energy_above_hull_meV_per_atom": 6, "band_gap_eV": 2.27, "magnetic_order": "none"}, "notes_on_the_results": {"notes": ["At their nearest, the two edges' k-points lie 0.18 Å⁻¹ apart.", "Spin–orbit coupling doesn't change the gap in r²SCAN on this structure, and so is taken not to change HSE06's."]}, "run_times": {"this_property": ["HSE06 single point with band energies (28 atoms, 18 k-points, bands at 7 k-points): 69 s on 32 vCPUs (Intel Xeon).", "r²SCAN single point (28 atoms, 18 k-points): 28 s on 4 vCPUs (Intel Xeon).", "r²SCAN single point (28 atoms, 72 k-points): 14 s on 16 vCPUs (AMD EPYC).", "r²SCAN single point with band energies, 3 runs (28 atoms, 18 k-points): from 10 s (bands at 12 k-points) to 15 s (bands at 36 k-points) on 16 vCPUs (AMD EPYC), summing to 37 s.", "r²SCAN+SOC single point with band energies (28 atoms, 18 k-points, with a search for the band edges over many further k-points): 90 s on 16 vCPUs (Intel Xeon).", "Together these used 76 vCPU-minutes.", "Of these, the runs added for a study of the band edges with spin–orbit coupling (methods run: r²SCAN, r²SCAN+SOC) used 39 vCPU-minutes.", "A calculation may also rest on runs that weren't added for it."]}}